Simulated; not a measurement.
{"formula": "Sc3RhGa3Sn2", "space_group": "P-62m", "property": "electric field gradients and quadrupole couplings", "method": {"name": "r²SCAN", "program": "dft", "known_error": "In our tests on 74 crystals, 83 quadrupole couplings of various elements lay typically 10% from the measured ones, and within 25% four times in five, though small ones can be far off."}, "notes": ["The gradients are for atoms at rest. Vzz is the tensor's principal value of largest size. A coupling is the size of eQVzz/h, for the isotope's tabulated quadrupole moment Q (Stone, IAEA, INDC(NDS)-0833, 2021).", "Spin–orbit coupling is left out, which can move the gradients at and beside Sn. In our tests it moved some heavy elements' by next to nothing, and Bi's in Bi₂Se₃ by over half."], "caution": "Some of these results are doubtful; see the notes after them.", "values": {"sites": {"Sc": {"Vzz_1e21_V_per_m2": 0.96, "asymmetry": 0.78, "isotope": "45Sc", "quadrupole_coupling_size_MHz": 5.11, "highest_NQR_line_MHz": 1.02}, "Rh": {"Vzz_1e21_V_per_m2": 2.13, "asymmetry": 0.0}, "Ga": {"Vzz_1e21_V_per_m2": -9.06, "asymmetry": 0.04, "Vzz_axis": "along c", "isotope": "69Ga", "quadrupole_coupling_size_MHz": 37.5, "highest_NQR_line_MHz": 18.7}, "Sn": {"Vzz_1e21_V_per_m2": -13.3, "asymmetry": 0.0}}}, "structure": {"cell": {"a": 6.983, "c": 4.137}, "sites": [["Sc", "3f", 0.3875, 0, 0], ["Rh", "1a", 0, 0, 0], ["Ga", "3g", 0.7724, 0, 0.5], ["Sn", "2d", "1/3", "2/3", 0.5]], "relaxed_in": "r²SCAN", "starting_structure": "a calculated one from the Alexandria database"}, "ground_state": {"method": "r²SCAN", "program": "dft", "energy_above_hull_meV_per_atom": 44, "magnetic_order": "none"}, "notes_on_the_results": {"notes": ["By Löwdin's projections, Ga's p orbital along the axis of Vzz holds 0.98 electrons, and the two across it 0.71 each on average. These counts move charge from anions to cations, so they compare only between sites with like neighbours, and to about 0.03 electron. In our tests such counts followed large changes of a gradient, but not always those of about 10%.", "At Sc, Rh and Sn, a coarser mesh of k-points may change the gradient by up to a quarter, or by 0.04 × 10²¹ V/m² where it is small."]}, "run_times": {"this_property": ["r²SCAN single point with electric field gradients (9 atoms, 2,880 k-points): 21 s on 16 vCPUs (AMD EPYC).", "r²SCAN single point with electric field gradients (9 atoms, 1,215 k-points): 39 s on 4 vCPUs (AMD EPYC).", "r²SCAN single point (9 atoms, 588 k-points): 33 s on 4 vCPUs (AMD EPYC).", "Together these used 10 vCPU-minutes."]}}